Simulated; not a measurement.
{"formula": "Ge3SiTe4", "space_group": "Pmn2_1", "property": "Seebeck coefficient against doping and temperature", "of": {"carriers": "holes"}, "method": {"name": "Boltzmann equation at a constant relaxation time, on r²SCAN's bands with spin–orbit coupling and without rVV10", "program": "The DFT code and BoltzTraP2 26.3.1", "known_error": "In our tests on six undoped semimetals at 300 K, it had the wrong sign in four, and missed the measured coefficients by 9 to 177 μV/K. In later tests with the DFT code on ScAs and WSi₂, whose bands overlap by over 1 eV, it had the right signs, and missed their small coefficients by up to 7 μV/K. In our tests on 18 doped crystals with gaps under 1 eV in r²SCAN, it missed 76 measured coefficients by 24 μV/K in the median, and nine in ten by under 100."}, "notes": ["BoltzTraP2 interpolated the bands from 681 k-points that symmetry leaves distinct, and misses further points near the edges by about 31 meV.", "The undoped values hang on the gap, and the coefficient above all on the assumption that electrons and holes have the same relaxation time.", "Each mass is that of one parabolic band with as many holes and the same conductivity or Seebeck coefficient. Those are of the holes alone, and count the undoped crystal's own among them.", "While one sign of carrier conducts, the coefficient depends on how the relaxation time changes with energy, and not on its length. The second set of values has scattering in proportion to the density of states, which in doped crystals missed measurements by more, nearly always falling short, and sometimes had the wrong sign.", "Doping only moves the Fermi level in the static crystal's bands, which is crude at 10²¹ per cm³. Phonon drag and polarons are left out, and whether the crystal can be so doped or so heated isn't calculated.", "The remaining notes are on the crystal's structure and ground state.", "The ground state's two gaps alone don't show whether spin–orbit coupling has inverted the bands."], "caution": "Some of these results are doubtful; see the notes after them.", "values": {"seebeck_coefficient_microvolt_per_K": null}, "structure": {"cell": {"a": 11.828, "b": 5.929, "c": 5.978}, "sites": [["Ge", "2a", 0, 0.233, 0], ["Ge", "4b", 0.25, 0.2628, 0.4998], ["Si", "2a", 0, 0.7764, 0.4968], ["Te", "2a", 0, 0.244, 0.5379], ["Te", "2a", 0, 0.7507, 0.0476], ["Te", "4b", 0.2465, 0.7504, 0.5385]], "relaxed_in": "r²SCAN+rVV10", "starting_structure": "a calculated one from the Alexandria database"}, "ground_state": {"method": "r²SCAN+rVV10", "program": "dft", "energy_above_hull_meV_per_atom": 110, "magnetic_order": "none"}, "notes_on_the_results": {"notes": ["The interpolation misses further points near the edges by about 31 meV, which is more than our check allows. So the figures are only a guide, and aren't counted as this crystal's values.", "The undoped crystal's own electrons and holes change the coefficient by 10 μV/K or more up to 10¹⁸ per cm³ at 300 K, up to 10¹⁹ at 600 K and up to 10²⁰ at 900 K, and the second set's often at heavier doping and lower temperature too. Those values hang on the gap, and on giving electrons and holes the same relaxation time. r²SCAN usually makes a gap too narrow.", "The bands have a gap of 0.14 eV, against a gap of 0.23 eV without spin–orbit coupling. A narrow gap or an overlap can change much with the method, and these results with it.", "Within 0.3 eV of their top, the valence bands have maxima at a point near k = (0.28, 0.37, 0) (4 valleys, in one spin–orbit branch), at a point near k = (0, 0.5, 0.45) (2 valleys, 0.08 eV lower), at a point near k = (0.28, 0.37, 0) (4 valleys, in one spin–orbit branch, 0.11 eV lower) and at a point near k = (0.31, 0.02, 0.32) (4 valleys, in one spin–orbit branch, 0.30 eV lower). Here k is in the reciprocal axes of the conventional cell. Valleys with a barrier of under 15 meV between them count as one. Where the coupling parts the spins, a valley that is named for a point may lie beside it.", "The values without an axis are for grains of all orientations side by side. It can conduct under 5% as well along c as it does at best, so the coefficient there is of little use, and a few carriers of the other sign can set it.", "The highest power factor is sought among the dopings of 10¹⁷ to 10²¹ per cm³ that give the coefficient the carriers' own sign, and leave the Fermi level within 0.5 eV of the gap. At 300 and 600 K its coefficient is under 100 μV/K in size, so the carriers' own conduction of heat would leave a poor thermoelectric.", "The remaining notes are on the crystal's structure and ground state.", "In r²SCAN+rVV10, a gap as narrow as this crystal's is often half the real one, or less."]}, "run_times": {"this_property": ["r²SCAN single point, 2 runs (16 atoms): 18 s (24 k-points) and 45 s (100 k-points) on 4 vCPUs (AMD EPYC).", "r²SCAN single point with band energies, 4 runs (16 atoms, 64 k-points): from 16 s (bands at 21 k-points) to 41 s (bands at 96 k-points) on 16 vCPUs (AMD EPYC), summing to 99 s.", "r²SCAN single point with band energies, 2 runs (16 atoms, 64 k-points, bands at 7 k-points): 36 to 37 s each on 4 vCPUs (AMD EPYC).", "r²SCAN+SOC single point with band energies, 6 runs (16 atoms, 48 k-points): from 67 s (bands at 27 k-points) to 5.1 min (bands at 134 k-points) on 16 vCPUs, summing to 20 min.", "BoltzTraP2, band interpolation and Boltzmann transport (16 atoms, 46 bands, 681 irreducible k-points): 21 s on 4 vCPUs (AMD EPYC).", "BoltzTraP2, band interpolation and search for valleys (16 atoms, 46 bands, 681 irreducible k-points): 14 s on 4 vCPUs (AMD EPYC).", "Together these used 6.0 vCPU-hours."]}}